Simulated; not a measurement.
{"formula": "Ca2TiO4", "space_group": "Pnma", "property": "refractive index and optical absorption", "method": {"name": "r²SCAN by independent particles, moved to HSE06's gap, without excitons, local fields, phonons or spin–orbit coupling", "program": "dft", "known_error": "In our tests on 54 crystals with direct gaps over 1.2 eV, it missed the refractive index measured below the gap by 3% on average, while Abbe numbers were about a quarter too high, and absorption near the edge was often only half the measured."}, "notes": ["The onsets share the error of HSE06's gap. In our tests on 35 oxides of early transition metals to which it gave over 4 eV, HSE06's gap was always wider than the measured one, mostly an edge of absorption, by 1.0 eV on average.", "The remaining notes are on the crystal's structure and ground state.", "In a wide-gap oxide of Ti, V, Nb, Ta, Mo or W, the gap in r²SCAN is typically 0 to 15% below the measured edge of absorption, by our tests."], "values": {"refractive_index_at_long_wavelengths": 1.82, "electronic_permittivity": 3.3, "refractive_index_at_589_nm": 1.85, "refractive_index_at_589_nm_by_polarisation": {"along a": 1.82, "along b": 1.85, "along c": 1.88}, "birefringence_at_long_wavelengths": 0.055, "birefringence_at_589_nm": 0.058, "abbe_number": 39, "onset_of_direct_absorption_at_1_per_μm_eV": 6.2, "onset_above_band_gap_eV": 0.37, "onset_of_direct_absorption_at_10_per_μm_eV": 6.38, "direct_absorption_at_589_nm_per_μm": 0, "efficiency_of_an_ideal_solar_cell_0.5_μm_thick_by_direct_absorption_percent": 0.0}, "structure": {"cell": {"a": 11.358, "b": 6.754, "c": 5.39}, "sites": [["Ca", "4a", 0, 0, 0], ["Ca", "4c", 0.2224, 0.25, 0.493], ["Ti", "4c", 0.4038, 0.25, 0.9352], ["O", "4c", 0.0478, 0.25, 0.7152], ["O", "4c", 0.4071, 0.25, 0.2756], ["O", "8d", 0.1633, 0.5397, 0.2803]], "relaxed_in": "r²SCAN", "starting_structure": "a guess, made by putting other elements into another crystal's structure, and relaxing or resizing it with learned potentials"}, "ground_state": {"method": "r²SCAN", "program": "dft", "energy_above_hull_meV_per_atom": 0, "magnetic_order": "none"}, "notes_on_the_results": {"notes": ["Every transition is moved up by 1.09 eV, which makes the least direct gap 6.00 eV, as in HSE06. The band gap in HSE06 is 5.83 eV, and without phonons nothing is absorbed between the two.", "The transition across r²SCAN's least direct gap, at Γ, is forbidden or nearly so: its Kane energy 2|p|²/m is under 0.01 eV. The first transition at that point whose mean Kane energy is 1 eV or more lies 0.65 eV higher.", "Some polarisation reaches 1 per μm at 6.14 eV, and at 6.41 eV all of them do, a spread of 0.26 eV. By axis, it is first reached at 6.29 eV along a, 6.14 eV along b and 6.41 eV along c.", "Up to 13 eV, the mean ε₂, smoothed, has peaks of 6.0 at 8.4 eV and 3.3 at 11.7 eV."]}, "run_times": {"this_property": ["HSE06 single point (28 atoms, 18 k-points): 48 s on 16 vCPUs (AMD EPYC).", "r²SCAN single point with independent-particle optics, 2 runs (28 atoms, 48 k-points): 43 s (1 k-point for the optics, 115 empty bands) and 6.7 min (147 empty bands) on 4 vCPUs (AMD EPYC).", "Together these used 42 vCPU-minutes."]}}